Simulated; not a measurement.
{"formula": "Ga2S3", "space_group": "Cc", "property": "band gap", "method": {"name": "HSE06, without phonons or spin–orbit coupling, but for the values that name the coupling", "program": "dft", "known_error": "In our tests on 150 semiconductors to which it gave 1 to 4 eV, HSE06 missed the measured gap by 0.3 eV on average, and was up to about 1 eV too narrow in ionic ones."}, "notes": ["The remaining notes are on the crystal's structure and ground state.", "A crystal with this formula and space group has been made, but this one began from another, predicted structure, and needn't have the same arrangement of atoms."], "values": {"band_gap_eV": 3.08, "gap_type": "direct", "valence_top_at": "Γ", "conduction_bottom_at": "Γ", "least_direct_gap_eV": 3.08, "band_gap_with_spin_orbit_eV": 3.08}, "measured": ["Measured: band gap 3.2 eV.", "Measured: band gap 2.8 eV.", "Measured: optical gap 3.44 eV (α, monoclinic)."], "structure": {"cell": {"a": 6.416, "b": 11.271, "c": 6.377, "beta": 108.69}, "sites": [["Ga", "4a", 0, 0.0841, 0], ["Ga", "4a", 0.0325, 0.2531, 0.5038], ["S", "4a", 0.1381, 0.413, 0.3655], ["S", "4a", 0.1489, 0.251, 0.8872], ["S", "4a", 0.1527, 0.0795, 0.3826]], "relaxed_in": "r²SCAN", "starting_structure": "a calculated one from the Materials Project"}, "ground_state": {"method": "r²SCAN", "program": "dft", "energy_above_hull_meV_per_atom": 0, "band_gap_eV": 2.46, "magnetic_order": "none"}, "notes_on_the_results": {"notes": ["Spin–orbit coupling doesn't change the gap in r²SCAN on this structure, and so is taken not to change HSE06's."]}, "run_times": {"this_property": ["HSE06 single point with band energies (10 atoms, 36 k-points, bands at 4 k-points): 20 s on 16 vCPUs (AMD EPYC).", "r²SCAN+SOC single point with band energies (10 atoms, 36 k-points, with a search for the band edges over many further k-points): 31 s on 16 vCPUs (AMD EPYC).", "Together these used 14 vCPU-minutes.", "Of these, the runs added for a study of the band edges with spin–orbit coupling (methods run: r²SCAN+SOC) used 8.3 vCPU-minutes.", "A calculation may also rest on runs that weren't added for it."]}}